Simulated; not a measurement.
{"material": "amorphous ScYO₃ on monolayer WSe₂", "family": "amorphous insulators on monolayer channels", "design": {"channel": "WSe2", "host": "Sc", "guest": "Y", "share": 0.5, "nitrogen": 0}, "what": "one cell of amorphous ScYO₃", "formula": "Sc20Y20O60", "method": "Quenched from the melt with the learned potential PET-MAD, which also gave the vibrations, and relaxed with its cell in r²SCAN (our DFT code). The gap with vibrations is from one snapshot, so its difference from the gap at rest is noisy. A gap is at Γ. It passes over one filled level for every 20 anions, and up to as many empty ones that are spread over fewer than ten atoms. The optical permittivity is from r²SCAN in VASP.", "check_against_measurements": {"summary": "This method failed its check, against 20 barriers for holes by photoemission on MoS₂ and WS₂ of one or more layers. A change of insulator was 1.31 eV off (root mean square), where 0.5 was allowed and predicting no change gives 1.28. The values were 1.0 eV off, and the worst, one each of TiO₂ and ZnO, 2.5 eV. Three changes of channel on silica were 0.95 eV off, against 0.57. Six conduction edges by internal photoemission were from 0.4 eV too low to 1.4 eV too high. These figures are from before hydrogen was tethered to the anions in the melt. The channel's gap, which the barrier for electrons subtracts, is unchecked, as are the density, the permittivity and the bonds.", "properties": {}}, "caveats": ["By our own rule, a cell is partly crystallised if its cations' strongest Bragg peak is over half a perfect crystal's. Glassy ones have 0.15 to 0.4 of it, and some lie between.", "The hybrid's gaps of these glasses can miss those of real films by about 2 eV either way. Silica's is 9.9 eV against a measured 8.9 (Afanas'ev and Stesmans, 2000)."], "quench_ps": 14.1, "partly_crystallised": false, "density_g_cm3": 4.296, "optical_permittivity_zz": 3.947, "gap_ev": {"r2scan": 4.149, "hse06": 5.15, "dielectric_dependent_pbe0": 5.922, "dielectric_dependent_pbe0_with_vibrations": 5.727}, "cations": {"Sc": {"anions_around": 5.6, "median_bond_angstrom": 2.096}, "Y": {"anions_around": 6.35, "median_bond_angstrom": 2.284}}, "largest_force_left_ev_angstrom": 0.026, "structure_from_learned_potential": {"lattice_angstrom": [[11.216, 0.0, 0.0], [0.0, 11.216, 0.0], [0.0, 0.0, 11.216]], "sites_fractional": [["O", 0.1848, 0.4196, 0.9758], ["Sc", 0.2597, 0.1937, 0.6054], ["Sc", 0.3687, 0.4358, 0.4726], ["Sc", 0.608, 0.1228, 0.2151], ["O", 0.1587, 0.8566, 0.438], ["O", 0.6325, 0.0401, 0.5575], ["O", 0.1913, 0.2382, 0.7762], ["Sc", 0.0207, 0.7385, 0.0892], ["Sc", 0.195, 0.2299, 0.9789], ["Y", 0.0322, 0.8935, 0.5912], ["O", 0.3157, 0.828, 0.0139], ["O", 0.9178, 0.3259, 0.3992], ["Sc", 0.4953, 0.9337, 0.6651], ["Y", 0.4941, 0.1655, 0.9367], ["O", 0.3936, 0.8027, 0.754], ["O", 0.0158, 0.4799, 0.7597], ["O", 0.9654, 0.7547, 0.282], ["O", 0.5596, 0.6672, 0.9227], ["Sc", 0.7532, 0.3744, 0.4451], ["O", 0.5657, 0.2542, 0.1051], ["Y", 0.9937, 0.159, 0.4699], ["Sc", 0.7785, 0.8574, 0.7821], ["O", 0.0995, 0.468, 0.3247], ["O", 0.6408, 0.2438, 0.3551], ["O", 0.6415, 0.7996, 0.679], ["Y", 0.2868, 0.6991, 0.6069], ["O", 0.3248, 0.1221, 0.0306], ["Y", 0.129, 0.6668, 0.3541], ["O", 0.7024, 0.7236, 0.4308], ["Sc", 0.7525, 0.6485, 0.5926], ["O", 0.7002, 0.3014, 0.6124], ["O", 0.1921, 0.1847, 0.4361], ["Y", 0.7505, 0.3104, 0.0036], ["O", 0.4394, 0.8097, 0.5151], ["O", 0.2244, 0.6209, 0.7832], ["O", 0.0538, 0.6987, 0.9165], ["O", 0.2215, 0.3868, 0.5832], ["Sc", 0.2344, 0.7769, 0.8652], ["O", 0.6592, 0.553, 0.7076], ["O", 0.5702, 0.0315, 0.7977], ["O", 0.8727, 0.0057, 0.7612], ["Y", 0.7197, 0.1407, 0.727], ["Y", 0.9076, 0.0301, 0.9785], ["O", 0.8131, 0.4781, 0.8893], ["Y", 0.4911, 0.679, 0.3758], ["O", 0.8473, 0.502, 0.5593], ["Sc", 0.683, 0.9098, 0.097], ["O", 0.4473, 0.0992, 0.3245], ["O", 0.6357, 0.2702, 0.8465], ["Sc", 0.5255, 0.671, 0.7537], ["O", 0.8828, 0.6226, 0.0804], ["O", 0.3833, 0.052, 0.5731], ["Y", 0.0413, 0.9541, 0.2782], ["O", 0.9283, 0.3524, 0.0857], ["O", 0.0951, 0.0733, 0.6236], ["O", 0.8655, 0.2412, 0.8335], ["O", 0.4146, 0.8259, 0.2536], ["O", 0.5333, 0.4932, 0.4298], ["O", 0.9934, 0.1379, 0.2732], ["Sc", 0.0044, 0.3129, 0.2363], ["O", 0.0632, 0.1264, 0.9352], ["O", 0.9138, 0.9756, 0.4552], ["O", 0.4145, 0.5431, 0.671], ["O", 0.4342, 0.2872, 0.5705], ["O", 0.7372, 0.4787, 0.3063], ["Sc", 0.2768, 0.1928, 0.2811], ["Y", 0.559, 0.4118, 0.2365], ["Y", 0.2479, 0.4683, 0.1737], ["Y", 0.0416, 0.4416, 0.5233], ["O", 0.8861, 0.7529, 0.6773], ["Sc", 0.7198, 0.6027, 0.9868], ["Y", 0.4608, 0.7137, 0.0863], ["O", 0.7518, 0.0982, 0.0676], ["Sc", 0.5255, 0.1663, 0.4788], ["O", 0.6595, 0.4742, 0.0761], ["Sc", 0.3509, 0.9652, 0.119], ["O", 0.0887, 0.6372, 0.5548], ["O", 0.3109, 0.6096, 0.4285], ["Sc", 0.0421, 0.6551, 0.7367], ["Y", 0.7304, 0.9188, 0.4422], ["O", 0.231, 0.0101, 0.2464], ["Sc", 0.0252, 0.1715, 0.7615], ["O", 0.9641, 0.2812, 0.6252], ["O", 0.5279, 0.9917, 0.0814], ["O", 0.6544, 0.7329, 0.1472], ["O", 0.0089, 0.9147, 0.0943], ["O", 0.362, 0.3533, 0.3068], ["O", 0.1477, 0.8209, 0.7179], ["Y", 0.9963, 0.4924, 0.9663], ["O", 0.7866, 0.8576, 0.9551], ["O", 0.1585, 0.6445, 0.1576], ["O", 0.4061, 0.3231, 0.8447], ["Y", 0.5417, 0.3861, 0.7125], ["Y", 0.7965, 0.6492, 0.2594], ["Sc", 0.8466, 0.3967, 0.7266], ["O", 0.1737, 0.2796, 0.1637], ["Y", 0.3379, 0.9414, 0.4049], ["O", 0.4287, 0.5605, 0.1902], ["O", 0.698, 0.968, 0.2671], ["Y", 0.2552, 0.4291, 0.7808]]}, "structure_after_r2scan": {"lattice_angstrom": [[11.201, -0.149, -0.071], [-0.149, 11.285, -0.163], [-0.071, -0.163, 11.126]], "sites_fractional": [["O", 0.1884, 0.4214, 0.9789], ["Sc", 0.2602, 0.1943, 0.6055], ["Sc", 0.3715, 0.4381, 0.4789], ["Sc", 0.6105, 0.1256, 0.2159], ["O", 0.1578, 0.8513, 0.4381], ["O", 0.6316, 0.0407, 0.5562], ["O", 0.1915, 0.2388, 0.7776], ["Sc", 0.0192, 0.7403, 0.0865], ["Sc", 0.2004, 0.2323, 0.9784], ["Y", 0.0311, 0.8925, 0.5908], ["O", 0.3166, 0.8268, 0.0158], ["O", 0.9185, 0.319, 0.4001], ["Sc", 0.4941, 0.9348, 0.6631], ["Y", 0.4937, 0.1684, 0.9387], ["O", 0.3933, 0.8045, 0.7529], ["O", 0.021, 0.4773, 0.7628], ["O", 0.9622, 0.7516, 0.2775], ["O", 0.5505, 0.6565, 0.9198], ["Sc", 0.7571, 0.3699, 0.4485], ["O", 0.5721, 0.258, 0.1074], ["Y", 0.9939, 0.1549, 0.4684], ["Sc", 0.783, 0.8571, 0.7767], ["O", 0.0985, 0.4624, 0.3266], ["O", 0.6377, 0.2473, 0.3593], ["O", 0.6409, 0.8038, 0.6748], ["Y", 0.2834, 0.7001, 0.6029], ["O", 0.3266, 0.1267, 0.0399], ["Y", 0.1207, 0.6623, 0.3523], ["O", 0.7016, 0.7221, 0.4247], ["Sc", 0.7512, 0.6426, 0.5859], ["O", 0.7002, 0.3017, 0.6178], ["O", 0.1925, 0.1832, 0.4333], ["Y", 0.7529, 0.3139, 0.009], ["O", 0.4361, 0.8118, 0.5136], ["O", 0.2249, 0.622, 0.7786], ["O", 0.057, 0.7001, 0.9138], ["O", 0.222, 0.3839, 0.5853], ["Sc", 0.2358, 0.7777, 0.8628], ["O", 0.6594, 0.5606, 0.7107], ["O", 0.5653, 0.0371, 0.798], ["O", 0.8753, 0.0072, 0.756], ["Y", 0.7185, 0.1409, 0.7291], ["Y", 0.9085, 0.0352, 0.9839], ["O", 0.8136, 0.4736, 0.8892], ["Y", 0.4874, 0.6801, 0.3742], ["O", 0.8501, 0.4978, 0.5667], ["Sc", 0.6823, 0.914, 0.0954], ["O", 0.4461, 0.0984, 0.3215], ["O", 0.6361, 0.2717, 0.85], ["Sc", 0.5235, 0.6743, 0.7494], ["O", 0.879, 0.629, 0.0691], ["O", 0.3837, 0.054, 0.5722], ["Y", 0.0402, 0.9512, 0.2788], ["O", 0.931, 0.3601, 0.0903], ["O", 0.0973, 0.0726, 0.621], ["O", 0.8676, 0.2401, 0.8384], ["O", 0.416, 0.8282, 0.2526], ["O", 0.534, 0.5013, 0.4346], ["O", 0.9926, 0.1327, 0.2689], ["Sc", 0.0064, 0.3085, 0.2373], ["O", 0.0655, 0.1273, 0.9358], ["O", 0.913, 0.9714, 0.4532], ["O", 0.4139, 0.5421, 0.6672], ["O", 0.4359, 0.2892, 0.5723], ["O", 0.7404, 0.478, 0.3164], ["Sc", 0.2779, 0.1905, 0.2768], ["Y", 0.5593, 0.4132, 0.2416], ["Y", 0.2482, 0.4672, 0.1806], ["Y", 0.0443, 0.4366, 0.5245], ["O", 0.8865, 0.7494, 0.6731], ["Sc", 0.7166, 0.5999, 0.9761], ["Y", 0.4593, 0.7117, 0.0854], ["O", 0.7533, 0.1044, 0.0712], ["Sc", 0.5244, 0.166, 0.4808], ["O", 0.6673, 0.4842, 0.0862], ["Sc", 0.3546, 0.9665, 0.1214], ["O", 0.0877, 0.6319, 0.5526], ["O", 0.3068, 0.6052, 0.4238], ["Sc", 0.0401, 0.6529, 0.7343], ["Y", 0.727, 0.9161, 0.4409], ["O", 0.2293, 0.0055, 0.2459], ["Sc", 0.024, 0.168, 0.762], ["O", 0.9632, 0.2757, 0.6267], ["O", 0.5295, 0.9967, 0.0803], ["O", 0.6524, 0.7394, 0.1411], ["O", 0.0039, 0.9143, 0.0935], ["O", 0.3648, 0.3523, 0.309], ["O", 0.1459, 0.8194, 0.7163], ["Y", 0.0017, 0.4951, 0.9698], ["O", 0.7838, 0.8653, 0.9507], ["O", 0.1483, 0.6336, 0.1541], ["O", 0.4066, 0.3268, 0.8489], ["Y", 0.5444, 0.3885, 0.7192], ["Y", 0.7895, 0.6436, 0.2473], ["Sc", 0.8518, 0.3914, 0.7285], ["O", 0.1738, 0.2793, 0.1637], ["Y", 0.3357, 0.9407, 0.4034], ["O", 0.4317, 0.5622, 0.1938], ["O", 0.6977, 0.9743, 0.2682], ["Y", 0.2556, 0.4316, 0.7839]]}, "run_times": ["r²SCAN and HSE06 on the channel in our DFT code, 2 runs (3 to 12 atoms): 24 to 45 s each on 16 vCPUs (AMD EPYC, Intel Xeon).", "melt, quench and vibrations of the glass with PET-MAD, 6 runs (100 atoms): 1,968 to 2,043 s each on 4 vCPUs (AMD EPYC).", "r²SCAN relaxation of the glass in our DFT code, 6 runs (100 atoms): 74 to 296 s each on 16 vCPUs (AMD EPYC).", "levels of the glass in our DFT code, once with HSE06 and twice with dielectric-dependent PBE0, 6 runs (100 atoms): 212 to 437 s each on 16 vCPUs (AMD EPYC, Intel Xeon).", "melt and quench of the film with PET-MAD, 16 runs (132 atoms): 1,889 to 3,688 s each on 4 vCPUs (AMD EPYC).", "relaxation of the sheet on the film with PET-MAD and D3, 16 runs (168 atoms): 453 to 972 s each on 4 vCPUs (AMD EPYC).", "r²SCAN+rVV10 relaxation of the stack in our DFT code, 16 runs (168 atoms): 81 to 257 s each on 16 vCPUs (AMD EPYC, Intel Xeon)."]}